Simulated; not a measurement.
{"formula": "Ni4S", "space_group": "P-42_1c", "property": "Bader charges", "method": {"name": "r²SCAN, with Bader's analysis of the density", "program": "our DFT code", "known_error": "In our tests on over 100 crystals, our DFT code's and VASP's mean charges of an element differed by 0.01 e in the median, and by about 0.3 e at most, in perchlorates, where our DFT code's match a calculation with all the electrons."}, "notes": ["A Bader charge is not an oxidation state: in a salt it's usually smaller, and in an alloy it also counts how the atoms share the space.", "Our own script averages the atoms' charges, and gives any maximum of the density on a bond between two like atoms of a non-metal or metalloid to those atoms.", "Electrons between the atoms, as in an electride, count as an atom's unless the density has a maximum there."], "structure": {"cell": {"a": 4.644, "c": 5.047}, "sites": [["Ni", "8e", 0.1391, 0.2606, 0.3406], ["S", "2a", 0, 0, 0]], "relaxed_in": "r²SCAN", "starting_structure": "a calculated one from the Alexandria database"}, "values": {"mean_charges_e": {"Ni": 0.17, "S": -0.69}, "mean_basin_volumes_Å3": {"Ni": 10.6, "S": 12.1}}, "ground_state": {"method": "r²SCAN", "program": "our DFT code", "energy_above_hull_meV_per_atom": 106, "magnetic_order": "none"}, "run_times": {"this_property": ["Our DFT code, r²SCAN single point with Bader charges (10 atoms, 810 k-points): 41 s on 4 vCPUs (AMD EPYC)."]}}